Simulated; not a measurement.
{"formula": "Sc6IrSb2", "space_group": "P-62m", "property": "magnetic moments under pressure", "method": {"name": "r²SCAN, from cells of slightly less and more volume with the shape and atoms relaxed, at 0 K", "program": "dft", "known_error": "In our tests of r²SCAN on three strongly magnetic metals, the net moment's fall with pressure was within 12% of the measured one in two of them, but three times too small in YFe₂, and in 29 crystals whose d ln m/d ln V was 1 or more, another meta-GGA found no magnetic order in half, and typically differed by a factor of two in the rest."}, "notes": ["The values leave out spin–orbit coupling."], "caution": "The crystal's structure or ground state is in some doubt; see the notes after the results.", "values": {"log_moment_slope_with_log_volume": 0.35, "hydrostatic_bulk_modulus_GPa": 82.6}, "structure": {"cell": {"a": 7.682, "c": 3.946}, "sites": [["Sc", "3f", 0.3928, 0, 0], ["Sc", "3g", 0.7611, 0, 0.5], ["Ir", "1a", 0, 0, 0], ["Sb", "2d", "1/3", "2/3", 0.5]], "relaxed_in": "r²SCAN", "starting_structure": "a calculated one, made by putting other elements into a structure from the Materials Project or the Crystallography Open Database and relaxing it with the learned potential PET-OMat"}, "ground_state": {"method": "r²SCAN", "program": "dft", "energy_above_hull_meV_per_atom": 5, "magnetic_order": "ferromagnetic", "kind_of_order_is_decided_in_this_method": false}, "notes_on_the_results": {"notes": ["With 2% less and more volume (steps of 0.02 in ln V), and the shape and atoms relaxed, in the same magnetic order, the pressure changes by +1.72 and −1.58 GPa, which is a bulk modulus of 82.6 GPa. Each 1% of volume changes a by 0.29% and c by 0.41%.", "The integral of the spin density's size, which is 0.39 μB per atom, changes by −0.72% when squeezed and by +0.70% when stretched, so d ln m/d ln V is 0.35. The net moment changes by −0.015 and +0.015 μB per formula unit.", "The remaining notes are on the crystal's structure and ground state.", "The magnetic order is undecided, since the lowest states are too close to rank with confidence. DFT often gives a metal weak moments that the real one lacks, so this one's may not be real."]}, "run_times": {"this_property": ["r²SCAN relaxation in a fixed cell, 5 runs (9 atoms, 637 k-points, spin-polarised): from 27 s (1 step) to 46 s (4 steps) on 16 vCPUs (AMD EPYC), summing to 3.0 min."]}}